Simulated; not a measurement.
{"formula": "ZnBeGe2N4", "space_group": "I-4", "property": "dielectric response", "method": {"name": "r²SCAN perturbation theory, at 0 K", "program": "dft", "known_error": "In our tests against measurements, in r²SCAN, electronic permittivities of main-group and closed-shell compounds were typically 4% too high (65 crystals), and static ones under 20 were 4% off (85, mostly measured at room temperature)."}, "notes": ["The indices and the reflectance, at normal incidence, hold well below the gap and above the vibrations, and the polarisability is by Clausius and Mossotti's relation. A single permittivity is a mean over directions, and the single index and the reflectance follow from the mean electronic permittivity. The principal indices are listed lowest first, and the birefringence is their spread.", "Tensors have x along a and y in the plane of a and b, and a Born tensor is that of the atom at its site's listed position, with a row for each direction of the field. An element's sites are numbered in the structure's order.", "The listed frequencies are harmonic, at Γ and transverse, with each degenerate set given once. Stability away from Γ wasn't calculated.", "The static permittivity is for a cell that keeps its shape, so it leaves out any part from a piezoelectric strain.", "The remaining notes are on the crystal's structure and ground state.", "The gap in r²SCAN is typically 20 to 30% too narrow, by our tests."], "caution": "Some of these results are doubtful; see the notes after them.", "values": {"static_permittivity": 9.7, "electronic_permittivity": 5.29, "ionic_permittivity": 4.41, "refractive_index": 2.3, "principal_refractive_indices": [2.29, 2.29, 2.319], "birefringence": 0.03, "reflectance_below_the_gap": 0.155, "electronic_polarisability_Å3_per_formula_unit": 11.5, "static_permittivity_tensor": [[9.66, 0, 0], [0, 9.66, 0], [0, 0, 9.79]], "electronic_permittivity_tensor": [[5.24, 0, 0], [0, 5.24, 0], [0, 0, 5.38]], "born_charges_e": [{"site": "Zn", "mean": 1.81, "tensor": [[1.84, -0.16, 0], [0.16, 1.84, 0], [0, 0, 1.75]]}, {"site": "Be", "mean": 1.89, "tensor": [[1.99, 0.11, 0], [-0.11, 1.99, 0], [0, 0, 1.69]]}, {"site": "Ge1", "mean": 3.15, "tensor": [[3.03, 0.42, 0], [-0.42, 3.03, 0], [0, 0, 3.39]]}, {"site": "Ge2", "mean": 3.21, "tensor": [[3.11, -0.21, 0], [0.21, 3.11, 0], [0, 0, 3.41]]}, {"site": "N", "mean": -2.52, "tensor": [[-2.59, 0, 0.28], [0.08, -2.4, 0.08], [0.23, 0, -2.56]]}], "infrared_active_frequencies_cm-1": [202, 209, 281, 320, 490, 492, 563, 615, 623, 678, 719, 765], "permittivity_that_each_adds": [0.0, 0.06, 0.1, 0.05, 0.65, 0.6, 0.18, 1.64, 0.4, 0.16, 0.36, 0.21], "other_optical_frequencies_cm-1": [600, 649, 761], "highest_polar_longitudinal_frequency_cm-1": 863}, "structure": {"cell": {"a": 4.352, "c": 8.648}, "sites": [["Zn", "2a", 0, 0, 0], ["Be", "2c", 0, 0.5, 0.25], ["Ge", "2b", 0, 0, 0.5], ["Ge", "2d", 0, 0.5, 0.75], ["N", "8g", 0.2286, 0.2429, 0.3658]], "relaxed_in": "r²SCAN", "starting_structure": "a calculated one from the Open Quantum Materials Database"}, "ground_state": {"method": "r²SCAN", "program": "dft", "energy_above_hull_meV_per_atom": 38, "magnetic_order": "none"}, "notes_on_the_results": {"notes": ["The k-mesh may be coarse for the vibrations. It wasn't refined further, since a small error in their forces would change the static permittivity by under 4%.", "Of the 4.41 that the ions add to the mean permittivity, 1.64 comes from the vibration at 615 cm⁻¹ (kinetic energy 68% N and 23% Be), 0.65 from that at 490 cm⁻¹ (54% N, 24% Ge and 15% Be) and 0.60 from that at 492 cm⁻¹ (60% N, 20% Be and 15% Ge). The polar vibrations' mean frequency, weighted by what each adds and taken over inverse squares, is 553 cm⁻¹. That leaves out those under 281 cm⁻¹, which together add only 0.07.", "The lowest optical vibration's kinetic energy is 67% Zn and 29% Ge, and the highest one's 91% N."]}, "run_times": {"this_property": ["r²SCAN DFPT Γ-point phonons, permittivity and Born charges with their ground state (8 atoms, 6×6×6 k-mesh, further k-points of its own for the field's response): 18 s on 16 vCPUs (AMD EPYC)."]}}